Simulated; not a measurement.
{"formula": "CrPSeS3", "space_group": "C2/m", "property": "phonon spectrum", "method": {"name": "harmonic phonons by finite displacements in r²SCAN+rVV10", "program": "The DFT code for the forces and phonopy 4.13 for the interpolation, with our own scripts for the force constants and sums", "known_error": "In our tests of r²SCAN on magnetic insulators, mostly with a U, the highest optical frequency at Γ, without any longitudinal shift, was typically 1% from the measured one and at worst 35% (17 crystals), and the entropy, which lacks the spins' part, up to 22% too low (4)."}, "notes": ["The force constants are from frozen waves at 6 distinct wavevectors, on a superlattice that is at least 12 Å across.", "The LO–TO splitting is from Born charges and ε∞ found by perturbation theory with PBEsol+U, on the crystal as relaxed in PBEsol+U, with a U of 2.8 eV on Cr, so the longitudinal modes and the highest frequency are less sure than the rest.", "The optical frequencies at Γ are without the shift of the longitudinal modes.", "The sums over the modes are given whether or not the crystal survives to each temperature, and leave out anharmonicity, thermal expansion and the spins' part.", "An instability between the calculated wavevectors could be missed, as could a weak one to a uniform strain.", "The Debye temperature is that of a Debye spectrum with the same mean frequency, and can lie far from the usual one, which rests on the sound waves.", "The dispersion's lines are in the reciprocal axes of the conventional cell, and run from Γ up to the wave that doubles the primitive cell. A point with * is interpolated, which is least sure for the lowest branches, and can make a real mode imaginary. At ζ = 0 the longitudinal modes have their shift for that direction.", "Wavevectors q are in the reciprocal axes of the conventional cell.", "The remaining notes are on the crystal's structure and ground state.", "Without a U, the gap in r²SCAN+rVV10 of a compound with moments on an open d shell can be several times too narrow.", "r²SCAN+rVV10 can choose the wrong magnetic order, or give one to a crystal that really has none."], "caution": "Some of these results are doubtful; see the notes after them.", "values": {"has_imaginary_modes": false, "highest_frequency_cm-1": 615, "optical_frequencies_at_gamma_cm-1": [78, 104, 106, 115, 125, 147, 147, 150, 176, 180, 199, 199, 203, 206, 222, 228, 240, 267, 280, 285, 289, 294, 297, 332, 342, 346, 351, 480, 485, 538, 544, 592, 599], "highest_longitudinal_frequency_at_gamma_cm-1": 615, "frequencies_at_zone_boundary_cm-1": {"q = (0, 0, 1/2)": [31, 32, 53, 82, 99, 102, 109, 122, 141, 148, 149, 181, 183, 193, 200, 201, 210, 222, 227, 239, 270, 281, 281, 287, 293, 300, 329, 343, 347, 353, 481, 484, 538, 550, 598, 599], "q = (1, 0, 0)": [58, 83, 87, 90, 100, 113, 114, 124, 141, 141, 157, 172, 172, 178, 190, 211, 228, 231, 238, 242, 267, 275, 279, 289, 295, 296, 319, 341, 349, 364, 481, 506, 541, 546, 583, 598], "q = (1/2, 1/2, 1/2)": [59, 61, 70, 90, 94, 101, 118, 124, 144, 146, 162, 165, 173, 183, 201, 202, 210, 233, 240, 243, 267, 279, 283, 285, 289, 297, 327, 341, 348, 356, 484, 486, 541, 545, 597, 598], "q = (1/2, 1/2, 0)": [60, 63, 67, 86, 97, 101, 122, 123, 139, 144, 158, 165, 177, 184, 201, 204, 209, 233, 240, 244, 267, 278, 283, 285, 289, 298, 326, 343, 349, 357, 485, 487, 540, 541, 590, 609], "q = (1, 0, 1/2)": [67, 83, 95, 95, 97, 110, 120, 129, 134, 144, 150, 169, 169, 182, 190, 212, 228, 231, 238, 241, 262, 276, 284, 291, 292, 297, 324, 336, 351, 356, 483, 497, 543, 548, 589, 592]}, "dispersion_cm-1": {"(ζ, 0, 0)": {"ζ = 0": [0, 0, 0, 78, 104, 106, 115, 125, 147, 147, 151, 178, 180, 199, 199, 203, 206, 222, 227, 240, 267, 280, 285, 289, 297, 298, 332, 343, 351, 366, 485, 503, 538, 544, 592, 599], "ζ = 1/2*": [34, 50, 82, 84, 101, 113, 121, 123, 133, 134, 156, 162, 181, 194, 200, 207, 222, 226, 229, 240, 267, 277, 283, 287, 297, 298, 326, 344, 350, 365, 483, 505, 539, 545, 586, 600], "ζ = 1": [58, 83, 87, 90, 100, 113, 114, 124, 141, 141, 157, 172, 172, 178, 190, 211, 228, 231, 238, 242, 267, 275, 279, 289, 295, 296, 319, 341, 349, 364, 481, 506, 541, 546, 583, 598]}, "(0, ζ, 0)": {"ζ = 0": [0, 0, 0, 78, 104, 106, 116, 125, 147, 147, 150, 176, 180, 199, 199, 203, 208, 222, 227, 240, 267, 280, 285, 289, 293, 309, 332, 342, 346, 351, 480, 485, 538, 544, 592, 616], "ζ = 1/2*": [49, 73, 82, 83, 100, 104, 117, 121, 127, 144, 148, 171, 179, 190, 197, 205, 221, 221, 241, 244, 266, 279, 283, 285, 290, 304, 325, 343, 343, 357, 479, 491, 540, 541, 591, 609], "ζ = 1": [58, 83, 87, 90, 100, 113, 114, 124, 141, 141, 157, 172, 172, 178, 190, 211, 228, 231, 238, 242, 267, 275, 279, 289, 295, 296, 319, 341, 349, 364, 481, 506, 541, 546, 583, 598]}, "(0, 0, ζ)": {"ζ = 0": [0, 0, 0, 78, 104, 106, 115, 125, 147, 147, 150, 176, 180, 199, 199, 203, 206, 222, 227, 240, 267, 280, 285, 289, 294, 297, 332, 344, 346, 351, 480, 485, 538, 546, 592, 599], "ζ = 1/4*": [21, 21, 36, 80, 103, 103, 113, 123, 144, 147, 150, 178, 181, 196, 199, 203, 208, 222, 227, 239, 268, 280, 283, 288, 293, 298, 330, 344, 345, 352, 481, 484, 538, 548, 594, 600], "ζ = 1/2": [31, 32, 53, 82, 99, 102, 109, 122, 141, 148, 149, 181, 183, 193, 200, 201, 210, 222, 227, 239, 270, 281, 281, 287, 293, 300, 329, 343, 347, 353, 481, 484, 538, 550, 598, 599]}}, "density_of_states": {"bin_width_cm-1": 40, "percent_of_modes": [1, 6, 12, 11, 11, 12, 8, 11, 11, 1, 0, 0, 5, 6, 4, 2]}, "mean_frequency_cm-1": 259, "mean_frequency_by_element_cm-1": {"Cr": 232, "P": 391, "Se": 156, "S": 259}, "debye_temperature_of_the_mean_frequency_K": 498, "widest_gap_cm-1": 113, "branch_groups": [{"branches": 20, "range_cm-1": [0, 244], "kinetic_energy_percent": {"S": 45, "Se": 28, "Cr": 17}}, {"branches": 6, "range_cm-1": [262, 309], "kinetic_energy_percent": {"S": 72, "Cr": 22}}, {"branches": 4, "range_cm-1": [319, 366], "kinetic_energy_percent": {"S": 49, "Cr": 29, "P": 17}}, {"branches": 2, "range_cm-1": [479, 506], "kinetic_energy_percent": {"P": 49, "S": 48}}, {"branches": 2, "range_cm-1": [538, 550], "kinetic_energy_percent": {"P": 53, "S": 45}}, {"branches": 2, "range_cm-1": [583, 615], "kinetic_energy_percent": {"P": 60, "S": 39}}], "zero_point_energy_meV_per_atom": 48.2, "vibrational_free_energy_meV_per_atom": {"50 K": 48, "100 K": 45, "200 K": 32, "298 K": 9, "600 K": -100, "1000 K": -302}, "vibrational_entropy_J_per_K_mol_atoms": {"50 K": 2.3, "100 K": 7.6, "200 K": 18.0, "298 K": 26.0, "600 K": 42.0, "1000 K": 54.4}, "isochoric_heat_capacity_J_per_K_mol_atoms": {"50 K": 4.6, "100 K": 11.2, "200 K": 18.5, "298 K": 21.4, "600 K": 23.9, "1000 K": 24.6}, "isochoric_specific_heat_at_298_K_J_per_g_K": 0.497, "mean_on_site_force_constant_N_per_m": {"Cr": 191, "P": 341, "Se": 137, "S": 166}, "rms_displacement_along_one_axis_at_298_K_Å": {"Cr": 0.095, "P": 0.096, "Se": 0.097, "S": 0.112}, "rms_displacement_along_one_axis_at_0_K_Å": {"Cr": 0.044, "P": 0.047, "Se": 0.042, "S": 0.055}, "rms_displacement_by_axis_at_298_K_Å": {"Cr": {"a": 0.082, "b": 0.087, "c": 0.113}, "P": {"a": 0.081, "b": 0.095, "c": 0.11}, "Se": {"a": 0.081, "b": 0.093, "c": 0.114}, "S": {"a": 0.106, "b": 0.11, "c": 0.12}}}, "structure": {"cell": {"a": 11.202, "b": 7.388, "c": 6.185, "beta": 90.9}, "sites": [["Cr", "4g", 0, 0.24, 0], ["P", "4i", 0.1979, 0, 0.837], ["Se", "4i", 0.3978, 0, 0.7947], ["S", "4i", 0.1262, 0, 0.1467], ["S", "8j", 0.1347, 0.2312, 0.7042]], "relaxed_in": "r²SCAN+rVV10", "starting_structure": "a calculated one from the Open Quantum Materials Database"}, "ground_state": {"method": "r²SCAN+rVV10", "program": "dft", "energy_above_hull_meV_per_atom": 0, "magnetic_order": "antiferromagnetic"}, "notes_on_the_results": {"notes": ["The zone's boundary is listed only where a wave doubles the cell. The softest mode there has 35% of its kinetic energy on S, 32% on Se, 21% on Cr and 12% on P, and moves the atoms mostly along a.", "The displacements are rough, since they rest on long waves that slide layers, chains or molecules past one another.", "The forces are those of its calculated antiferromagnetic order at 0 K."]}, "run_times": {"this_property": ["r²SCAN+rVV10 single point, 92 runs (spin-polarised): from 13 s (24 atoms, 64 k-points) to 98 s (48 atoms, 32 k-points) on 16 vCPUs, summing to 68 min.", "PBEsol+U single point (24 atoms, 16 k-points, spin-polarised): 17 s on 4 vCPUs (AMD EPYC).", "PBEsol+U relaxation, 2 runs (24 atoms, spin-polarised): 16 s (16 k-points, 8 steps) and 19 s (72 k-points, 2 steps) on 16 vCPUs (AMD EPYC).", "PBEsol+U single point with band energies, 3 runs (24 atoms, 72 k-points, spin-polarised): from 19 s (bands at 53 k-points) to 23 s (bands at 21 k-points) on 16 vCPUs (AMD EPYC), summing to 63 s.", "PBEsol+U DFPT permittivity and Born charges with their ground state (24 atoms, 48 k-points, further k-points of its own for the field's response, spin-polarised): 3.0 min on 16 vCPUs (AMD EPYC).", "phonopy, phonon spectrum and thermal properties from given force constants (12 atoms): 3 s on 4 vCPUs (AMD EPYC).", "phonopy, phonon density of states from given force constants (12 atoms): 2 s on 4 vCPUs (AMD EPYC).", "phonopy, phonon dispersion from given force constants (12 atoms): 1 s on 4 vCPUs (AMD EPYC).", "Together these used 19 vCPU-hours."]}}